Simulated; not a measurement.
{"formula": "Cs2FeAlSe4", "space_group": "C2", "property": "effective masses", "method": {"name": "r²SCAN+rVV10 without spin–orbit coupling or phonons, as the bare bands' conductivity masses, averaged over each edge's carriers at 300 K", "program": "The DFT code and BoltzTraP2 26.3.1"}, "notes": ["A carrier's mass is the harmonic mean over directions.", "The distance to the next band is the least at one k-point, among the states within 0.1 eV of the edge.", "The moments are held in their order, which a real crystal may have lost at 300 K. Another order, even of nearly the same energy, can halve or double a heavy mass.", "Values are capped at 50 mₑ. A heavier mass is only rough, and the interpolation's noise can make it far too light.", "The remaining notes are on the crystal's structure and ground state.", "Without a U, the gap in r²SCAN+rVV10 of a compound with moments on an open d shell can be several times too narrow.", "r²SCAN+rVV10 can choose the wrong magnetic order, or give one to a crystal that really has none."], "caution": "Some of these results are doubtful; see the notes after them.", "values": {"electron_mass_mₑ": 24, "electron_masses_by_direction_mₑ": {"at 13° from [10−1]": 12, "along b": 34, "at 2° from [101]": "over 50"}, "electron_density_of_states_mass_mₑ": 12, "effective_density_of_conduction_states_at_300_K_per_cm3": 1.1e+21, "distance_to_the_next_conduction_band_of_its_spin_eV": 0.04, "hole_mass_mₑ": 4.3, "hole_masses_by_direction_mₑ": {"at 6° from [10−1]": 2.5, "at 9° from [101]": 4.9, "along b": 10}, "hole_density_of_states_mass_mₑ": 5.3, "effective_density_of_valence_states_at_300_K_per_cm3": 3.1e+20, "distance_to_the_next_valence_band_of_its_spin_eV": 0.03}, "structure": {"cell": {"a": 7.626, "b": 12.582, "c": 5.972, "beta": 112.9}, "sites": [["Cs", "2a", 0, 0, 0], ["Cs", "2b", 0, 0.2869, 0.5], ["Fe", "2a", 0, 0.6414, 0], ["Al", "2b", 0, 0.6463, 0.5], ["Se", "4c", 0.1887, 0.5386, 0.3494], ["Se", "4c", 0.1888, 0.7493, 0.8461]], "relaxed_in": "r²SCAN+rVV10", "starting_structure": "a calculated one from the Open Quantum Materials Database"}, "ground_state": {"method": "r²SCAN+rVV10", "program": "dft", "energy_above_hull_meV_per_atom": 41, "magnetic_order": "antiferromagnetic"}, "notes_on_the_results": {"notes": ["Electrons: 12.3 mₑ at 13° from [10−1], 34.3 along b and 61 at 2° from [101], with a harmonic mean of 23.7. Their density-of-states mass, with all bands and valleys, is 12.3 mₑ. At the edge's own wavevector, the next band of its spin lies 0.09 eV higher. Among the states within 0.1 eV of the edge, that vertical distance falls to about 0.04 eV.", "The gap of these bands, 1.46 eV, is well under HSE06's, 2.45, but HSE06 can overstate the gaps of such compounds, so either may be the nearer.", "The magnetic cell is twice as large as the crystal's primitive cell. That folds the bands, so the next band can be the same one, brought from another wavevector."], "on_the_method": {"known_error": "We have no test on magnets or on bands as narrow as its electrons' and holes', whose masses depend strongly on the functional, and whose real carriers often hop as small polarons."}}, "run_times": {"this_property": ["r²SCAN+rVV10 single point with band energies, 6 runs (16 atoms, 80 k-points, spin-polarised): from 39 s (bands at 2 k-points) to 3.7 min (bands at 320 k-points) on 16 vCPUs (Intel Xeon), summing to 13 min.", "BoltzTraP2, band interpolation and Boltzmann transport (16 atoms, 16 bands, 430 irreducible k-points): 5 s on 4 vCPUs (Intel Xeon).", "Together these used 3.4 vCPU-hours."]}}